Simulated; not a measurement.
{"formula": "Y3ScO6", "space_group": "Ia-3", "property": "point defect", "of": {"defect": "Zr on Y's site"}, "method": {"name": "r²SCAN supercell at one k-point, searched from several starting structures in PBEsol, corrected for its size, and set against HSE06's band edges", "program": "VASP 6.6.1, with our DFT code for the band edges and the permittivity, and pydefect 0.10.1 for the correction", "known_error": "Twenty donors' levels were 0.15 eV from measured ones on average, but the seven deeper than 0.1 eV were 0.4 off and the worst 1.4; formation energies were 0.5 eV off for Schottky and Frenkel pairs, nearly all in halides, and a like calculation of neutral oxygen vacancies was 0.8 eV off."}, "notes": ["Charges from +1 to −1 were calculated, in a supercell of 80 atoms whose images lie 10.4 Å apart. There, at one mean-value k-point, away from Γ, VASP relaxed eleven defect structures with PBEsol, and then, with r²SCAN, the best at each charge that the defect held. A relaxation stops, often at its first step in the second functional, once it is predicted to gain under 4 meV more in the first or 8 meV in the second, and that gain is counted. One that runs out of steps may have up to 50 meV left. The size correction (after Kumagai and Oba) uses a static permittivity of 14.5.", "Where Zr has a partly filled d or f shell, its levels are less sure, since r²SCAN misplaces such a shell.", "Each charge's spin was chosen at a k-point that splits degenerate levels, and in PBEsol unless another came close there, so a higher one may be the true one. Only the nearest neighbours are listed, so longer bonds may be left out. HSE06 often makes so wide a gap too narrow, by a few tenths of an eV or, in the widest, by over 2 eV, so levels may lie further from one edge or both than is given, and one just inside the true gap may be missed. The edges' error also passes into the formation energies of charged states, and of those with a shallow or localised carrier.", "The remaining notes are on the crystal's structure and ground state.", "The gap in r²SCAN is typically 20 to 30% too narrow, by our tests."], "caution": "Some of these results are doubtful; see the notes after them.", "structure": {"cell": {"a": 10.421}, "sites": [["Y", "24d", 0.2856, 0, 0.25], ["Sc", "8a", 0, 0, 0], ["O", "48e", 0.0921, 0.1357, 0.6277]], "relaxed_in": "r²SCAN", "starting_structure": "an ordered model of a disordered alloy, made by putting other elements into a structure from the Materials Project or the Crystallography Open Database and relaxing it with the learned potential PET-OMat"}, "values": {"host_band_gap_eV": 5.37, "stable_charges": null, "transition_levels": [{"charges": "+1/0", "above_valence_band_eV": null, "below_conduction_band_eV": null}, {"charges": "0/-1", "above_valence_band_eV": null, "below_conduction_band_eV": null}], "formation_energy_with_fermi_level_at_valence_band_top_eV": {"+1": -4.36, "0": null, "-1": 5.52}, "formation_energy_with_fermi_level_in_mid_gap_eV": -1.68, "growth_for_these_energies": {"favours_the_defect": "most", "chemical_potentials_from_elements_at_0_K_eV": {"Zr": -0.18, "Y": -1.23}, "in_equilibrium_with": ["the phases into which the crystal would decompose, in its place", "solid Y₂O₃ from the Materials Project", "solid ZrO (structure by analogy)", "solid Y₄Zr₃O₁₂ from the Materials Project"]}, "unpaired_electrons": {"+1": 0, "0": 1, "-1": 0}}, "ground_state": {"method": "r²SCAN", "program": "our DFT code", "energy_above_hull_meV_per_atom": 29, "magnetic_order": "none"}, "notes_on_the_results": {"notes": ["Aligned by the mean electrostatic potential, HSE06's valence-band top lies 0.73 eV below r²SCAN's, and its conduction-band bottom 0.30 eV above r²SCAN's, whose gap is 4.34 eV with the supercell's settings. Unless it is said below, a deep level stays put while those edges move, so its depth changes by that edge's shift.", "The charges' crossing (+1/−1) lies 4.94 eV above the valence-band top.", "At a charge of +1, it has 6 O at 2.11 to 2.18 Å, where Y had 6 O at 2.25 to 2.29 Å. At a charge of −1, it has 6 O at 2.11 to 2.35 Å, where Y had 6 O at 2.25 to 2.29 Å. At a charge of 0 the defect has the localised electron. 37% of its orbital is on one Zr, with 23% in all on two Y nearby. The Zr's 6 bonds to O, of 2.11 to 2.18 Å, change by between −0.01 and +0.15 Å.", "These energies put the crystal 24 meV per atom above its competing phases of other formulas, which is within the functional's error, so it is taken as level with them, which narrows the chemical potentials' range or fixes them.", "The following capture's numbers are only for information, and aren't settled, since the energy of one of its two charges isn't. At a charge of 0 the defect can capture a hole from the valence-band top, which frees 4.71 eV. The atoms then move, by 2.4 amu^½ Å in mass-weighted distance, and give 1.19 eV to phonons, so the emission peaks at 3.52 eV. Of that relaxation, 0.35 eV is the correction for the cell's size, mostly for the ions' polarisation beyond it. The motion and its forces are only those within the cell. By the forces that set off that motion, the phonons' mean energy is 55 meV, and so the Huang–Rhys factor is 22. That makes the band 0.60 eV wide at half its height in the cold, and 0.68 eV at 300 K. The two states' parabolas cross 2.6 eV up, which is the classical barrier to capture without light. Any error in HSE06's gap passes into these energies.", "At a charge of 0 the electron is loosely trapped. In our tests such ones came out up to 1.1 eV deeper than in HSE06, so that charge's energy and levels aren't settled.", "These numbers aren't settled, and are only for information. The charges that came out stable are +1, 0 and −1. With the Fermi level at the valence-band top, the formation energy came out at 0.34 eV at a charge of 0. A localised carrier's energy is from an orbital of the distorted cell without it, and moves with its band edge from r²SCAN to HSE06. Counted from the valence-band top, the runs put the level (+1/0) at 4.71 eV and the level (0/−1) at 5.18 eV.", "O₂ is taken as no richer than at 1000 K and 1 bar, and all else is at 0 K. With the Fermi level less than 4.36 eV above the valence-band top its energy is below zero, so it would form until it had pushed the Fermi level back.", "The remaining notes are on the crystal's structure and ground state.", "The crystal lies 29 meV per atom above another structure of this formula, one built by analogy with a form of Ho₃ScO₆, in space group R-3."]}, "run_times": {"this_property": ["Our DFT code, r²SCAN single point (40 atoms, 3×3×3 k-mesh): 14 s on 4 vCPUs (Intel Xeon).", "Our DFT code, HSE06 single point with band energies (40 atoms, 2×2×2 k-mesh, bands at 1 k-point): 62 s on 16 vCPUs (AMD EPYC).", "Our DFT code, r²SCAN single point with band energies (40 atoms, 32 k-points, bands at 4 k-points): 19 s on 4 vCPUs (Intel Xeon).", "Our DFT code, r²SCAN DFPT Γ-point phonons, permittivity and Born charges with their ground state (40 atoms, 3×3×3 k-mesh, further k-points of its own for the field's response): 97 s on 16 vCPUs (AMD EPYC).", "pydefect, finite-size charge corrections, 18 runs: 2 to 5 s each on 4 vCPUs, summing to 49 s.", "Its runs, timed or not, include those on the perfect crystal, and any on an element, but not those behind its hull of competing phases."]}}